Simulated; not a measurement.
{"formula": "La3SnO6", "space_group": "Cmc2_1", "property": "Seebeck coefficient against doping and temperature", "of": {"carriers": "holes"}, "method": {"name": "Boltzmann equation at a constant relaxation time, on HSE06's bands with spin–orbit coupling, as our own script fitted them to its levels and r²SCAN's", "program": "The DFT code and BoltzTraP2 26.3.1", "known_error": "In our tests on five undoped semimetals at 300 K, it had the wrong sign in two, and missed the measured coefficients by 8 to 79 μV/K, while it gave another, Fe₂VAl, a false gap of about 1 eV. In later tests with the DFT code on ScAs and WSi₂, whose bands overlap by over 1 eV, it had the right signs, and missed their small coefficients by up to 7 μV/K. In our tests on 16 doped crystals with gaps under 1 eV in r²SCAN, it missed 66 measured coefficients by 20 μV/K in the median, and nine in ten by under 70."}, "notes": ["BoltzTraP2 interpolated the bands from 533 k-points that symmetry leaves distinct, and misses further points near the edges by about 3 meV.", "The undoped values hang on the gap, and the coefficient above all on the assumption that electrons and holes have the same relaxation time.", "Each mass is that of one parabolic band with as many holes and the same conductivity or Seebeck coefficient. Those are of the holes alone, and count the undoped crystal's own among them. The Seebeck mass is null where no such band was found.", "While one sign of carrier conducts, the coefficient depends on how the relaxation time changes with energy, and not on its length. The second set of values has scattering in proportion to the density of states, which in doped crystals missed measurements by more, nearly always falling short, and sometimes had the wrong sign.", "Doping only moves the Fermi level in the static crystal's bands, which is crude at 10²¹ per cm³. Phonon drag and polarons are left out, and whether the crystal can be so doped or so heated isn't calculated."], "caution": "Some of these results are doubtful; see the notes after them.", "structure": {"cell": {"a": 9.49, "b": 11.815, "c": 5.884}, "sites": [["La", "4a", 0, 0.1029, 0], ["La", "8b", 0.1983, 0.3914, 0.0483], ["Sn", "4a", 0, 0.335, 0.5611], ["O", "4a", 0, 0.273, 0.2232], ["O", "4a", 0, 0.4793, 0.7962], ["O", "8b", 0.1515, 0.2461, 0.7365], ["O", "8b", 0.1596, 0.0117, 0.2748]], "relaxed_in": "r²SCAN", "starting_structure": "a calculated one from the Alexandria database"}, "values": {"net_doping_per_cm3": [1e+18, 1e+19, 1e+20, 1e+21], "seebeck_coefficient_microvolt_per_K": {"300 K": [0, 3, 23, -1], "600 K": [1, 1, 6, -1], "900 K": [2, 2, 3, -1]}, "seebeck_coefficient_with_scattering_by_density_of_states_microvolt_per_K": {"300 K": [3, 6, 27, -3], "600 K": [3, 3, 7, -4], "900 K": [4, 4, 4, -5]}, "seebeck_coefficient_by_axis_microvolt_per_K": {"a": {"300 K": [1, -4, -52, 48], "600 K": [2, -1, -34, 38], "900 K": [3, 1, -20, 30]}, "b": {"300 K": [1, -3, -46, 42], "600 K": [2, -1, -32, 4], "900 K": [3, 1, -20, -9]}, "c": {"300 K": [0, 3, 25, -1], "600 K": [1, 1, 6, -1], "900 K": [2, 2, 3, -1]}}, "conductivity_over_relaxation_time_1e18_per_ohm_m_s": {"300 K": [35, 35, 38, 45], "600 K": [41, 41, 41, 45], "900 K": [42, 42, 42, 44]}, "conductivity_over_relaxation_time_by_axis_1e18_per_ohm_m_s": {"a": {"300 K": [1.1, 1.0, 0.92, 0.11], "600 K": [0.65, 0.65, 0.62, 0.14], "900 K": [0.47, 0.47, 0.46, 0.2]}, "b": {"300 K": [2.2, 2.2, 2.0, 0.16], "600 K": [1.4, 1.4, 1.4, 0.23], "900 K": [1.0, 1.0, 1.0, 0.35]}, "c": {"300 K": [100, 100, 110, 130], "600 K": [120, 120, 120, 130], "900 K": [130, 130, 130, 130]}}, "undoped_seebeck_coefficient_microvolt_per_K": {"300 K": 0, "600 K": 1, "900 K": 2}, "undoped_seebeck_coefficient_with_scattering_by_density_of_states_microvolt_per_K": {"300 K": 2, "600 K": 3, "900 K": 4}, "undoped_seebeck_coefficient_by_axis_microvolt_per_K": {"a": {"300 K": 2, "600 K": 2, "900 K": 3}, "b": {"300 K": 2, "600 K": 2, "900 K": 3}, "c": {"300 K": 0, "600 K": 1, "900 K": 1}}, "undoped_conductivity_over_relaxation_time_1e18_per_ohm_m_s": {"300 K": 35, "600 K": 41, "900 K": 42}, "undoped_conductivity_over_relaxation_time_by_axis_1e18_per_ohm_m_s": {"a": {"300 K": 1.1, "600 K": 0.65, "900 K": 0.47}, "b": {"300 K": 2.2, "600 K": 1.4, "900 K": 1.0}, "c": {"300 K": 100, "600 K": 120, "900 K": 130}}, "undoped_carriers_of_each_sign_per_cm3": {"300 K": 6.5e+19, "600 K": 1.3e+20, "900 K": 1.9e+20}, "fermi_level_below_the_valence_band_top_eV": {"300 K": [0.0, 0.0, 0.03, 0.28], "600 K": [0.0, 0.0, 0.03, 0.28], "900 K": [0.0, 0.01, 0.03, 0.28]}, "conductivity_mass_in_electron_masses": {"300 K": [0.1, 0.11, 0.12, 0.63], "600 K": [0.18, 0.18, 0.19, 0.64], "900 K": [0.25, 0.26, 0.27, 0.66]}, "seebeck_mass_in_electron_masses": {"300 K": [1.0, 1.0, 0.82, null], "600 K": [0.66, 0.65, 0.59, null], "900 K": [0.54, 0.53, 0.5, 0.094]}, "highest_power_factor_over_relaxation_time_1e10_W_per_m_K2_s": {"300 K": 2.3, "600 K": 0.27, "900 K": 0.088}, "doping_at_that_power_factor_per_cm3": {"300 K": 1e+20, "600 K": 2e+20, "900 K": 3e+20}, "seebeck_coefficient_at_that_power_factor_microvolt_per_K": {"300 K": 24, "600 K": 8, "900 K": 5}, "gap_of_these_bands_eV": 0.0}, "ground_state": {"method": "r²SCAN", "program": "dft", "energy_above_hull_meV_per_atom": 118, "magnetic_order": "none"}, "notes_on_the_results": {"notes": ["The bands are r²SCAN's, corrected by a fit to HSE06's own levels at 38 k-points. Near the edges the fit misses a point that is left out of it by about 1 meV, on average.", "The bands have next to no gap or overlap, against next to no gap or overlap in r²SCAN with spin–orbit coupling. A narrow gap or an overlap can change much with the method, and these results with it. HSE06 was made self-consistent on a thin k-mesh, which can widen a narrow gap by about 0.05 eV. HSE06 places f bands only roughly, so these results would be unreliable if the narrow f bands of La lay near a band edge, which this calculation doesn't tell.", "Within 0.3 eV of their top, the valence bands have maxima at the zone-boundary point k = (0, 1, 0.5) (one valley). Here k is in the reciprocal axes of the conventional cell. Valleys with a barrier of under 15 meV between them count as one.", "If the real crystal has a gap, even HSE06 may leave it too narrow or closed, since the structure was relaxed without one, which can move the bonds that set it.", "The undoped crystal's own electrons and holes change the coefficient by 10 μV/K or more up to 10²⁰ per cm³ at 300 K, up to 10²⁰ at 600 K and up to 10²¹ at 900 K, and the second set's often at heavier doping and lower temperature too. Those values, of which some even have their sign reversed, hang on the gap, and on giving electrons and holes the same relaxation time.", "The values without an axis are for grains of all orientations side by side. It can conduct under 5% as well along a and along b as it does at best, so the coefficient there is of little use, and a few carriers of the other sign can set it.", "The highest power factor is sought among the dopings of 10¹⁷ to 10²¹ per cm³ that give the coefficient the carriers' own sign, and leave the Fermi level within 0.5 eV of the gap. At 300, 600 and 900 K its coefficient is under 100 μV/K in size, so the carriers' own conduction of heat would leave a poor thermoelectric.", "The remaining notes are on the crystal's structure and ground state.", "The ground state's bands, in r²SCAN, touch or overlap only slightly, and that functional can close a real gap."]}, "run_times": {"this_property": ["r²SCAN+SOC single point with band energies, 9 runs (20 atoms, 180 k-points): from 33 s (bands at 8 k-points) to 5.2 min (bands at 65 k-points) on 16 vCPUs, summing to 25 min.", "Gaussian-process model of a hybrid's correction to the bands, 3 runs: 1 to 2 s each on 4 vCPUs (AMD EPYC), summing to 5 s.", "HSE06+SOC single point with band energies, 5 runs (20 atoms, 3×3×3 k-mesh, bands at 6 k-points, light settings): 3.4 to 4.6 min each on 32 vCPUs (Intel Xeon), summing to 20 min.", "BoltzTraP2, band interpolation and Boltzmann transport (20 atoms, 4 bands, 533 irreducible k-points): 8 s on 4 vCPUs (AMD EPYC).", "BoltzTraP2, band interpolation and search for valleys (20 atoms, 4 bands, 533 irreducible k-points): 7 s on 4 vCPUs (AMD EPYC).", "Together these used 17 vCPU-hours."]}}